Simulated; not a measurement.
{"formula": "NbVO5", "space_group": "P4/nmm", "property": "large polarons", "method": {"name": "r²SCAN, by Fröhlich's model and Feynman's solution of it, from the band masses, the Born charges and the vibrations at Γ", "program": "dft", "known_error": "In our tests on six simple semiconductors and halides, the electrons' coupling lay within 20% of the value that follows from measurements in five (listed by Devreese, arXiv:cond-mat/0004497) and was half of it in CuCl (whose measured phonon we took from memory), and holes, edges of d or f bands and compounds of Pb, Bi or Po weren't tested."}, "notes": ["Masses are in electron masses, at the polar phonons' energy from each band edge, and α is the Fröhlich coupling. The model leaves out short-range forces, which can trap a carrier whatever its α.", "Here k is in the reciprocal vectors of the cell that is given.", "The remaining notes are on the crystal's structure and ground state.", "In our tests on thirteen oxides of pentavalent V, the gap in r²SCAN was from 13% narrower than the measured one to 30% wider, and more often wider."], "caution": "Some of these results are doubtful; see the notes after them.", "structure": {"origin_choice": 2, "cell": {"a": 6.763, "c": 4.1}, "sites": [["Nb", "2c", 0.25, 0.25, 0.3038], ["V", "2a", 0.75, 0.25, 0], ["O", "2c", 0.25, 0.25, 0.7348], ["O", "8i", 0.25, 0.5416, 0.2336]], "relaxed_in": "r²SCAN", "starting_structure": "a calculated one from the Materials Project"}, "values": {"electron_frohlich_coupling": null, "electron_polaron_binding_meV": null, "electron_polaron_mass_m_e": null, "hole_frohlich_coupling": null, "hole_polaron_binding_meV": null, "hole_polaron_mass_m_e": null, "mean_longitudinal_polar_phonon_meV": null}, "ground_state": {"method": "r²SCAN", "program": "dft", "energy_above_hull_meV_per_atom": 8, "magnetic_order": "none"}, "notes_on_the_results": {"notes": ["A vibration at Γ is imaginary, at 45i cm⁻¹, so the crystal would distort. That vibration's kinetic energy is 100% O.", "ε∞ is 5.00. What follows is for the undistorted crystal, and leaves out any vibration that stays imaginary with the long wave's own field. By the others, 1/ε∞ − 1/ε₀, as a mean over directions, is 0.152. The longitudinal polar modes that screen most lie between 40 and 128 meV. One mean stands for them only roughly. Of all this, only ε∞ counts as a value.", "Electrons, at Γ: the conductivity mass is 1.0, and α uses ⟨√m⟩² = 1.3. Summed over the polar modes, α is 2.23, and with a mean phonon of 84 meV the length √(ħ/2mω) is 5.9 Å. That is only a few atomic spacings, so the model's values are rough, and the carrier may well trap itself and hop. The polaron is bound by 194 meV, and its mass is 1.9. With the band's anisotropy, the coupling is taken to add to the polaron's mass as α = 2.97 would in a round band. By direction and band, the masses run from about 0.68 to 10 or more, so one mass stands for them only roughly. None of these numbers for the electrons counts as a value, since the crystal would distort.", "Holes, at Γ: the conductivity mass is 2.1, and α uses ⟨√m⟩² = 2.1. Summed over the polar modes, α is 2.88, and with a mean phonon of 85 meV the length √(ħ/2mω) is 4.6 Å. The polaron is bound by 255 meV, and its mass is 3.8. So heavy a carrier, with so short a length, may really be a small polaron, which this model doesn't describe. None of these numbers for the holes counts as a value, since the crystal would distort, and since in r²SCAN another valley at a point near k = (0.47, 0, 0.5), or a flat stretch of the band, lies within 0.05 eV of their edge, and the model leaves that out.", "The remaining notes are on the crystal's structure and ground state.", "The crystal lies 8 meV per atom above another structure of this formula, one from the Materials Project in space group P2_1/c."]}, "run_times": {"this_property": ["r²SCAN DFPT Γ-point phonons, permittivity and Born charges with their ground state (14 atoms, 72 k-points, further k-points of its own for the field's response): 69 s on 16 vCPUs (Intel Xeon).", "r²SCAN single point with band energies, 4 runs (14 atoms, 48 k-points): from 7 s (bands at 14 k-points) to 10 s (bands at 8 k-points) on 4 vCPUs (AMD EPYC), summing to 35 s.", "Together these used 21 vCPU-minutes."]}}